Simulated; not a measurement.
{"formula": "Sc2Pt4ZnSi3", "space_group": "P-4m2", "property": "electric field gradients and quadrupole couplings", "method": {"name": "r²SCAN", "program": "dft", "known_error": "These runs use's own PAW data, which differ from the ground state's."}, "notes": ["The gradients are for atoms at rest. Vzz is the tensor's principal value of largest size. A coupling is the size of eQVzz/h, for the isotope's tabulated quadrupole moment Q (Stone, IAEA, INDC(NDS)-0833, 2021). A site's number counts its element's sites in the structure's order.", "Spin–orbit coupling is left out, which can move the gradients at and beside Pt. In our tests it moved some heavy elements' by next to nothing, and Bi's in Bi₂Se₃ by over half."], "caution": "Some of these results are doubtful; see the notes after them.", "values": {"sites": {"Sc": {"Vzz_1e21_V_per_m2": 2.97, "asymmetry": 0.24, "isotope": "45Sc", "quadrupole_coupling_size_MHz": 15.8, "highest_NQR_line_MHz": 3.36}, "Pt1": {"Vzz_1e21_V_per_m2": -4.7, "asymmetry": 0.0, "Vzz_axis": "along c"}, "Pt2": {"Vzz_1e21_V_per_m2": -4.88, "asymmetry": 0.0, "Vzz_axis": "along c"}, "Pt3": {"Vzz_1e21_V_per_m2": 7.95, "asymmetry": 0.48, "Vzz_axis": "at right angles to c"}, "Zn": {"Vzz_1e21_V_per_m2": -1.85, "asymmetry": 0.0, "isotope": "67Zn", "quadrupole_coupling_size_MHz": 5.46, "highest_NQR_line_MHz": 1.64}, "Si1": {"Vzz_1e21_V_per_m2": 0.45, "asymmetry": 0.0}, "Si2": {"Vzz_1e21_V_per_m2": -2.53, "asymmetry": 0.2}}}, "structure": {"cell": {"a": 3.963, "c": 10.434}, "sites": [["Sc", "2g", 0, 0.5, 0.2508], ["Pt", "1a", 0, 0, 0], ["Pt", "1b", 0.5, 0.5, 0], ["Pt", "2g", 0, 0.5, 0.6441], ["Zn", "1c", 0.5, 0.5, 0.5], ["Si", "1d", 0, 0, 0.5], ["Si", "2g", 0, 0.5, 0.8622]], "relaxed_in": "r²SCAN", "starting_structure": "a calculated one from the Alexandria database"}, "ground_state": {"method": "r²SCAN", "program": "dft", "energy_above_hull_meV_per_atom": 90, "magnetic_order": "none"}, "notes_on_the_results": {"notes": ["By Löwdin's projections in the DFT code, Pt1's d orbitals hold 8.97 electrons, and dxy + dx²−y² − (dxz + dyz)/2 − dz² is −0.06, with z along the axis of Vzz; Pt2's d orbitals hold 8.97 electrons, and dxy + dx²−y² − (dxz + dyz)/2 − dz² is −0.05, with z along the axis of Vzz; Pt3's d orbitals hold 9.06 electrons, and dxy + dx²−y² − (dxz + dyz)/2 − dz² is −0.11, with z along the axis of Vzz. These counts move charge from anions to cations, so they compare only between sites with like neighbours, and to about 0.03 electron. A positive imbalance makes Vzz more positive, but uneven p orbitals, which aren't counted, often outweigh it.", "The gradient at Pt1, Pt2 and Pt3 is what is left of large parts that cancel.", "At Sc, Zn, Si1 and Si2, a coarser mesh of k-points may change the gradient by up to a quarter, or by 0.04 × 10²¹ V/m² where it is small.", "We haven't compared a gradient at Pt1, Pt2 and Pt3 with measurement, so the known error doesn't cover it."]}, "run_times": {"this_property": ["r²SCAN single point with electric field gradients (10 atoms, 2,420 k-points): 87 s on 4 vCPUs (Intel Xeon).", "r²SCAN single point with electric field gradients on a coarser k-mesh as a check (10 atoms, 1,152 k-points): 1.7 min on 4 vCPUs (Intel Xeon).", "r²SCAN single point (10 atoms, 588 k-points): 48 s on 4 vCPUs (Intel Xeon).", "Together these used 16 vCPU-minutes."]}}